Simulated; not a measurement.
{"formula": "AgPtGaO4", "space_group": "Imma", "property": "surface energy and band edges", "of": {"face": "(0 0 1)", "terminations": ["Ag, with 2 O at 0.74 Å beneath it as cut", "2 O, with 2 Pt at 0.18 Å beneath it as cut"]}, "method": {"name": "r²SCAN on a slab", "program": "dft"}, "notes": ["The cut breaks 5.2 Ag–O (2.27 Å), 5.2 Ga–O (2.04 Å) and 5.2 Pt–O (2.04 Å) bonds per nm², for the two new faces together.", "The slab's two sides differ, so its energy and stress are their means, and any pair of numbers is in the order of the terminations.", "The slab is bare and stoichiometric. A learned potential (PET-OMat) chose its cut.", "The values leave out spin–orbit coupling.", "The remaining notes are on the crystal's structure and ground state.", "r²SCAN puts Cu's and Ag's filled d levels too high, so such a compound's gap is typically 0.8 to 1.5 eV too narrow, and can close."], "caution": "Some of these results are doubtful; see the notes after them.", "structure": {"cell": {"a": 6.01, "b": 6.388, "c": 8.816}, "sites": [["Ag", "4e", 0, 0.25, 0.6455], ["Pt", "4a", 0, 0, 0], ["Ga", "4c", 0.25, 0.25, 0.25], ["O", "8h", 0, 0.0474, 0.2292], ["O", "8i", 0.2114, 0.25, 0.0204]], "relaxed_in": "r²SCAN", "starting_structure": "a calculated one from the Alexandria database", "slab": {"atoms": 70, "thickness_A": 22.0, "surface_cell": {"a": 6.01, "b": 6.39, "gamma": 90.0}}}, "values": {"mean_surface_energy_J_per_m2": null, "ionisation_energy_eV": null, "electron_affinity_eV": null}, "ground_state": {"method": "r²SCAN", "program": "dft", "energy_above_hull_meV_per_atom": 46, "magnetic_order": "none"}, "notes_on_the_results": {"notes": ["As cut, the slab has an electric field inside, from a polar cut or from charge that passes between its sides, and it wasn't relaxed. Another termination of this face needn't have one. Such a field tilts a slab's levels, and makes its energy depend on its thickness. So its figures are unreliable, and none is given as a value."], "on_the_method": {"known_error": "None applies, since it gives no value."}}, "run_times": {"this_property": ["The learned potential PET-OMat, first guess at the structure, which DFT may not use (14 atoms): 9 s on 4 vCPUs (Intel Xeon).", "The learned potential PET-OMat, screening and relaxations of candidate slabs, 3 runs (at most 128 atoms): from 2.7 min (1 face) to 14 min (12 faces) on 16 vCPUs, summing to 21 min.", "r²SCAN single point, 23 runs: from 16 s (84 atoms, 4 k-points, cell with vacuum) to 17 min (140 atoms, 54 k-points, cell with vacuum) on 16 vCPUs, summing to 54 min.", "r²SCAN single point, 6 runs: from 14 s (14 atoms, 80 k-points) to 52 s (28 atoms, 48 k-points) on 4 vCPUs (Intel Xeon), summing to 3.0 min.", "r²SCAN relaxation in a fixed cell, 10 runs (cell with vacuum): from 16 s (42 atoms, 9 k-points, 5 steps) to 6.5 min (140 atoms, 24 k-points, 4 steps) on 16 vCPUs, summing to 18 min.", "r²SCAN single point with band energies, 4 runs (cell with vacuum): from 1.8 min (70 atoms, 81 k-points, bands at 13 k-points) to 8.1 min (140 atoms, 16 k-points, bands at 16 k-points) on 16 vCPUs, summing to 19 min.", "r²SCAN single point with band energies, 2 runs (14 atoms, bands at 1 k-point): 12 s (48 k-points) and 18 s (108 k-points) on 4 vCPUs (Intel Xeon).", "HSE06 single point with band energies (14 atoms, 108 k-points, bands at 6 k-points): 28 s on 16 vCPUs (AMD EPYC).", "HSE06 single point, 4 runs (cell with vacuum): from 2.2 min (84 atoms, 2 k-points) to 10 min (84 atoms, 8 k-points) on 16 vCPUs (Intel Xeon), summing to 20 min.", "Together these used 36 vCPU-hours.", "These runs were for 7 cuts of its faces together."]}}